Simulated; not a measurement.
{"series": "dissociative adsorption, as the crystal changes (reaction: Al(CH₃)₃(g) → Al(CH₃)₂* + CH₃*; face: (110); cover of the other sites: none; site: two bonded surface atoms)", "what_changes": "the crystal", "about": "These values are gathered from the members' own records, and the series may have further members that aren't given here. A pair of members is compared in the methods that have both. The methods disagree on it if two put it in opposite orders, each by more than any stated margin, and it's otherwise too close to tell if one is within that margin. Signs are counted likewise. A percentage is null where the mean size is within the margin. Agreement between methods doesn't show that they're right.", "quantities": [{"quantity": "the barrier from the lowest earlier minimum on the surface to the saddle, in eV", "methods_and_checks": ["Plane-wave PAW DFT on slabs in the DFT code, with no zero-point terms. A learned potential proposed the structures, r²SCAN+rVV10 converged them, and any other method is a single point on those. This sort of step missed our check against measurements. Against 3 measured activation energies of hydrides' and HCl's sticking on Si(001) and Ge(001), with zero-point terms added and the lowest of our mechanisms for each, r²SCAN+rVV10 was off by 0.33 eV on average (98% of their mean size), and too low in each. On the same structures the error was 0.26 eV (77%) in HSE06-D3(BJ), 0.21 eV (62%) in rev-vdW-DF2, 0.19 eV (57%) in RPBE. An apparent activation energy of sticking is only a rough measure of the saddle's energy from the gas. RPBE has no dispersion term, so can put a state that dispersion binds, as it does a large adsorbed molecule, far too high. The methods' agreement is therefore also counted without it."], "members": [{"member": "AlAs, at two bonded surface atoms (bare Al and bare As)", "note": "In its lowest product a fragment is also bonded to a further atom of the surface, and other members may have missed such a form.", "r²SCAN+rVV10": 0.36, "HSE06-D3(BJ)": 0.32, "rev-vdW-DF2": 0.16, "RPBE": -0.05, "ωB97M-V": 0.22}, {"member": "AlSb, at two bonded surface atoms (bare Al and bare Sb)", "note": "In its lowest product a fragment is also bonded to a further atom of the surface, and other members may have missed such a form.", "r²SCAN+rVV10": 0.17, "HSE06-D3(BJ)": 0.14, "rev-vdW-DF2": 0.12, "RPBE": 0.0, "ωB97M-V": 0.09}, {"member": "GaAs, at two bonded surface atoms (bare Ga and bare As)", "note": "In its lowest product a fragment is also bonded to a further atom of the surface, and other members may have missed such a form.", "r²SCAN+rVV10": 0.25, "HSE06-D3(BJ)": 0.25, "rev-vdW-DF2": 0.24, "RPBE": 0.11, "ωB97M-V": 0.19}, {"member": "GaSb, at two bonded surface atoms (bare Ga and bare Sb)", "note": "In its lowest product a fragment is also bonded to a further atom of the surface, and other members may have missed such a form.", "r²SCAN+rVV10": 0.33, "HSE06-D3(BJ)": 0.33, "rev-vdW-DF2": 0.38, "RPBE": 0.27, "ωB97M-V": 0.25}, {"member": "InAs, at two bonded surface atoms (bare In and bare As)", "note": "In its lowest product a fragment is also bonded to a further atom of the surface, and other members may have missed such a form.", "r²SCAN+rVV10": 0.55, "HSE06-D3(BJ)": 0.53, "rev-vdW-DF2": 0.54, "RPBE": 0.36, "ωB97M-V": 0.42}, {"member": "InSb, at two bonded surface atoms (bare In and bare Sb)", "r²SCAN+rVV10": 0.7, "HSE06-D3(BJ)": 0.68, "rev-vdW-DF2": 0.7, "RPBE": 0.55, "ωB97M-V": 0.57}], "agreement": {"margin": 0.03, "all methods but RPBE": {"on_each_member's_sign": {"agree": 6, "disagree": 0}, "on_each_pair's_order": {"agree": 13, "disagree": 1, "too_close_to_tell": 1}}, "all methods": {"on_each_member's_sign": {"agree": 4, "disagree": 1, "too_close_to_tell": 1}, "on_each_pair's_order": {"agree": 12, "disagree": 2, "too_close_to_tell": 1}}, "HSE06-D3(BJ) against r²SCAN+rVV10": {"on_each_member's_sign": {"agree": 6, "disagree": 0}, "on_each_pair's_order": {"agree": 14, "disagree": 0, "too_close_to_tell": 1}, "mean_difference": -0.0183, "mean_absolute_difference_as_percent_of_the_mean_size": 4.7, "mean_absolute_difference_in_changes_between_members_as_percent_of_their_mean_size": 8.1}, "rev-vdW-DF2 against r²SCAN+rVV10": {"on_each_member's_sign": {"agree": 6, "disagree": 0}, "on_each_pair's_order": {"agree": 13, "disagree": 1, "too_close_to_tell": 1}, "mean_difference": -0.0367, "mean_absolute_difference_as_percent_of_the_mean_size": 13.6, "mean_absolute_difference_in_changes_between_members_as_percent_of_their_mean_size": 39.1}, "ωB97M-V against r²SCAN+rVV10": {"on_each_member's_sign": {"agree": 6, "disagree": 0}, "on_each_pair's_order": {"agree": 13, "disagree": 0, "too_close_to_tell": 2}, "mean_difference": -0.103, "mean_absolute_difference_as_percent_of_the_mean_size": 26.3, "mean_absolute_difference_in_changes_between_members_as_percent_of_their_mean_size": 16.8}, "RPBE against r²SCAN+rVV10": {"on_each_member's_sign": {"agree": 4, "disagree": 1, "too_close_to_tell": 1}, "on_each_pair's_order": {"agree": 12, "disagree": 2, "too_close_to_tell": 1}, "mean_difference": -0.187, "mean_absolute_difference_as_percent_of_the_mean_size": 47.5, "mean_absolute_difference_in_changes_between_members_as_percent_of_their_mean_size": 53.6}}}, {"quantity": "the largest rise on the whole way from the reactants to the products, any desorption included, in eV", "methods_and_checks": ["Plane-wave PAW DFT on slabs in the DFT code, with no zero-point terms. A learned potential proposed the structures, r²SCAN+rVV10 converged them, and any other method is a single point on those. This sort of step missed our check against measurements. Against 3 measured activation energies of hydrides' and HCl's sticking on Si(001) and Ge(001), with zero-point terms added and the lowest of our mechanisms for each, r²SCAN+rVV10 was off by 0.33 eV on average (98% of their mean size), and too low in each. On the same structures the error was 0.26 eV (77%) in HSE06-D3(BJ), 0.21 eV (62%) in rev-vdW-DF2, 0.19 eV (57%) in RPBE. An apparent activation energy of sticking is only a rough measure of the saddle's energy from the gas. RPBE has no dispersion term, so can put a state that dispersion binds, as it does a large adsorbed molecule, far too high. The methods' agreement is therefore also counted without it."], "members": [{"member": "AlAs, at two bonded surface atoms (bare Al and bare As)", "note": "In its lowest product a fragment is also bonded to a further atom of the surface, and other members may have missed such a form.", "r²SCAN+rVV10": 0.36, "HSE06-D3(BJ)": 0.32, "rev-vdW-DF2": 0.16, "RPBE": 0.03, "ωB97M-V": 0.22}, {"member": "AlSb, at two bonded surface atoms (bare Al and bare Sb)", "note": "In its lowest product a fragment is also bonded to a further atom of the surface, and other members may have missed such a form.", "r²SCAN+rVV10": 0.17, "HSE06-D3(BJ)": 0.14, "rev-vdW-DF2": 0.12, "RPBE": 0.0, "ωB97M-V": 0.09}, {"member": "GaAs, at two bonded surface atoms (bare Ga and bare As)", "note": "In its lowest product a fragment is also bonded to a further atom of the surface, and other members may have missed such a form.", "r²SCAN+rVV10": 0.25, "HSE06-D3(BJ)": 0.25, "rev-vdW-DF2": 0.24, "RPBE": 0.11, "ωB97M-V": 0.19}, {"member": "GaSb, at two bonded surface atoms (bare Ga and bare Sb)", "note": "In its lowest product a fragment is also bonded to a further atom of the surface, and other members may have missed such a form.", "r²SCAN+rVV10": 0.33, "HSE06-D3(BJ)": 0.33, "rev-vdW-DF2": 0.38, "RPBE": 0.31, "ωB97M-V": 0.25}, {"member": "InAs, at two bonded surface atoms (bare In and bare As)", "note": "In its lowest product a fragment is also bonded to a further atom of the surface, and other members may have missed such a form.", "r²SCAN+rVV10": 0.55, "HSE06-D3(BJ)": 0.53, "rev-vdW-DF2": 0.54, "RPBE": 0.36, "ωB97M-V": 0.42}, {"member": "InSb, at two bonded surface atoms (bare In and bare Sb)", "r²SCAN+rVV10": 0.7, "HSE06-D3(BJ)": 0.68, "rev-vdW-DF2": 0.7, "RPBE": 0.55, "ωB97M-V": 0.57}], "agreement": {"margin": 0.03, "all methods but RPBE": {"on_each_member's_sign": {"agree": 6, "disagree": 0}, "on_each_pair's_order": {"agree": 13, "disagree": 1, "too_close_to_tell": 1}}, "all methods": {"on_each_member's_sign": {"agree": 4, "disagree": 0, "too_close_to_tell": 2}, "on_each_pair's_order": {"agree": 12, "disagree": 1, "too_close_to_tell": 2}}, "HSE06-D3(BJ) against r²SCAN+rVV10": {"on_each_member's_sign": {"agree": 6, "disagree": 0}, "on_each_pair's_order": {"agree": 14, "disagree": 0, "too_close_to_tell": 1}, "mean_difference": -0.0183, "mean_absolute_difference_as_percent_of_the_mean_size": 4.7, "mean_absolute_difference_in_changes_between_members_as_percent_of_their_mean_size": 8.1}, "rev-vdW-DF2 against r²SCAN+rVV10": {"on_each_member's_sign": {"agree": 6, "disagree": 0}, "on_each_pair's_order": {"agree": 13, "disagree": 1, "too_close_to_tell": 1}, "mean_difference": -0.0367, "mean_absolute_difference_as_percent_of_the_mean_size": 13.6, "mean_absolute_difference_in_changes_between_members_as_percent_of_their_mean_size": 39.1}, "ωB97M-V against r²SCAN+rVV10": {"on_each_member's_sign": {"agree": 6, "disagree": 0}, "on_each_pair's_order": {"agree": 13, "disagree": 0, "too_close_to_tell": 2}, "mean_difference": -0.103, "mean_absolute_difference_as_percent_of_the_mean_size": 26.3, "mean_absolute_difference_in_changes_between_members_as_percent_of_their_mean_size": 16.8}, "RPBE against r²SCAN+rVV10": {"on_each_member's_sign": {"agree": 4, "disagree": 0, "too_close_to_tell": 2}, "on_each_pair's_order": {"agree": 12, "disagree": 1, "too_close_to_tell": 2}, "mean_difference": -0.167, "mean_absolute_difference_as_percent_of_the_mean_size": 42.4, "mean_absolute_difference_in_changes_between_members_as_percent_of_their_mean_size": 48.0}}}, {"quantity": "the saddle's energy from the gas, in eV", "methods_and_checks": ["Plane-wave PAW DFT on slabs in the DFT code, with no zero-point terms. A learned potential proposed the structures, r²SCAN+rVV10 converged them, and any other method is a single point on those. This sort of step missed our check against measurements. Against 3 measured activation energies of hydrides' and HCl's sticking on Si(001) and Ge(001), with zero-point terms added and the lowest of our mechanisms for each, r²SCAN+rVV10 was off by 0.33 eV on average (98% of their mean size), and too low in each. On the same structures the error was 0.26 eV (77%) in HSE06-D3(BJ), 0.21 eV (62%) in rev-vdW-DF2, 0.19 eV (57%) in RPBE. An apparent activation energy of sticking is only a rough measure of the saddle's energy from the gas. RPBE has no dispersion term, so can put a state that dispersion binds, as it does a large adsorbed molecule, far too high. The methods' agreement is therefore also counted without it."], "members": [{"member": "AlAs, at two bonded surface atoms (bare Al and bare As)", "note": "In its lowest product a fragment is also bonded to a further atom of the surface, and other members may have missed such a form.", "r²SCAN+rVV10": -1.32, "HSE06-D3(BJ)": -1.5, "rev-vdW-DF2": -1.12, "RPBE": -0.35, "ωB97M-V": -1.38}, {"member": "AlSb, at two bonded surface atoms (bare Al and bare Sb)", "note": "In its lowest product a fragment is also bonded to a further atom of the surface, and other members may have missed such a form.", "r²SCAN+rVV10": -1.04, "HSE06-D3(BJ)": -1.24, "rev-vdW-DF2": -0.85, "RPBE": -0.16, "ωB97M-V": -1.15}, {"member": "GaAs, at two bonded surface atoms (bare Ga and bare As)", "note": "In its lowest product a fragment is also bonded to a further atom of the surface, and other members may have missed such a form.", "r²SCAN+rVV10": -0.98, "HSE06-D3(BJ)": -1.17, "rev-vdW-DF2": -0.69, "RPBE": 0.11, "ωB97M-V": -1.03}, {"member": "GaSb, at two bonded surface atoms (bare Ga and bare Sb)", "note": "In its lowest product a fragment is also bonded to a further atom of the surface, and other members may have missed such a form.", "r²SCAN+rVV10": -0.68, "HSE06-D3(BJ)": -0.89, "rev-vdW-DF2": -0.42, "RPBE": 0.31, "ωB97M-V": -0.77}, {"member": "InAs, at two bonded surface atoms (bare In and bare As)", "note": "In its lowest product a fragment is also bonded to a further atom of the surface, and other members may have missed such a form.", "r²SCAN+rVV10": -0.7, "HSE06-D3(BJ)": -0.87, "rev-vdW-DF2": -0.45, "RPBE": 0.29, "ωB97M-V": -0.79}, {"member": "InSb, at two bonded surface atoms (bare In and bare Sb)", "r²SCAN+rVV10": -0.36, "HSE06-D3(BJ)": -0.56, "rev-vdW-DF2": -0.16, "RPBE": 0.5, "ωB97M-V": -0.48}], "agreement": {"margin": 0.03, "all methods but RPBE": {"on_each_member's_sign": {"agree": 6, "disagree": 0}, "on_each_pair's_order": {"agree": 14, "disagree": 0, "too_close_to_tell": 1}}, "all methods": {"on_each_member's_sign": {"agree": 2, "disagree": 4}, "on_each_pair's_order": {"agree": 14, "disagree": 0, "too_close_to_tell": 1}}, "HSE06-D3(BJ) against r²SCAN+rVV10": {"on_each_member's_sign": {"agree": 6, "disagree": 0}, "on_each_pair's_order": {"agree": 14, "disagree": 0, "too_close_to_tell": 1}, "mean_difference": -0.192, "mean_absolute_difference_as_percent_of_the_mean_size": 22.6, "mean_absolute_difference_in_changes_between_members_as_percent_of_their_mean_size": 4.4}, "rev-vdW-DF2 against r²SCAN+rVV10": {"on_each_member's_sign": {"agree": 6, "disagree": 0}, "on_each_pair's_order": {"agree": 14, "disagree": 0, "too_close_to_tell": 1}, "mean_difference": 0.232, "mean_absolute_difference_as_percent_of_the_mean_size": 27.4, "mean_absolute_difference_in_changes_between_members_as_percent_of_their_mean_size": 11.9}, "ωB97M-V against r²SCAN+rVV10": {"on_each_member's_sign": {"agree": 6, "disagree": 0}, "on_each_pair's_order": {"agree": 14, "disagree": 0, "too_close_to_tell": 1}, "mean_difference": -0.0867, "mean_absolute_difference_as_percent_of_the_mean_size": 10.2, "mean_absolute_difference_in_changes_between_members_as_percent_of_their_mean_size": 8.1}, "RPBE against r²SCAN+rVV10": {"on_each_member's_sign": {"agree": 2, "disagree": 4}, "on_each_pair's_order": {"agree": 14, "disagree": 0, "too_close_to_tell": 1}, "mean_difference": 0.963, "mean_absolute_difference_as_percent_of_the_mean_size": 113.8, "mean_absolute_difference_in_changes_between_members_as_percent_of_their_mean_size": 24.4}}}, {"quantity": "the adsorption energy, in eV", "methods_and_checks": ["Plane-wave PAW DFT on slabs in the DFT code, with no zero-point terms. A learned potential proposed the structures, r²SCAN+rVV10 converged them, and any other method is a single point on those. This sort of step missed our check against measurements. Against 3 measured activation energies of hydrides' and HCl's sticking on Si(001) and Ge(001), with zero-point terms added and the lowest of our mechanisms for each, r²SCAN+rVV10 was off by 0.33 eV on average (98% of their mean size), and too low in each. On the same structures the error was 0.26 eV (77%) in HSE06-D3(BJ), 0.21 eV (62%) in rev-vdW-DF2, 0.19 eV (57%) in RPBE. An apparent activation energy of sticking is only a rough measure of the saddle's energy from the gas. RPBE has no dispersion term, so can put a state that dispersion binds, as it does a large adsorbed molecule, far too high. The methods' agreement is therefore also counted without it."], "members": [{"member": "AlAs, at two bonded surface atoms (bare Al and bare As)", "note": "In its lowest product a fragment is also bonded to a further atom of the surface, and other members may have missed such a form.", "r²SCAN+rVV10": -1.68, "HSE06-D3(BJ)": -1.82, "rev-vdW-DF2": -1.28, "RPBE": -0.31, "ωB97M-V": -1.6}, {"member": "AlSb, at two bonded surface atoms (bare Al and bare Sb)", "note": "In its lowest product a fragment is also bonded to a further atom of the surface, and other members may have missed such a form.", "r²SCAN+rVV10": -1.21, "HSE06-D3(BJ)": -1.39, "rev-vdW-DF2": -0.97, "RPBE": -0.16, "ωB97M-V": -1.24}, {"member": "GaAs, at two bonded surface atoms (bare Ga and bare As)", "note": "In its lowest product a fragment is also bonded to a further atom of the surface, and other members may have missed such a form.", "r²SCAN+rVV10": -1.23, "HSE06-D3(BJ)": -1.42, "rev-vdW-DF2": -0.94, "RPBE": 0.0, "ωB97M-V": -1.22}, {"member": "GaSb, at two bonded surface atoms (bare Ga and bare Sb)", "note": "In its lowest product a fragment is also bonded to a further atom of the surface, and other members may have missed such a form.", "r²SCAN+rVV10": -1.01, "HSE06-D3(BJ)": -1.22, "rev-vdW-DF2": -0.81, "RPBE": 0.04, "ωB97M-V": -1.02}, {"member": "InAs, at two bonded surface atoms (bare In and bare As)", "note": "In its lowest product a fragment is also bonded to a further atom of the surface, and other members may have missed such a form.", "r²SCAN+rVV10": -1.25, "HSE06-D3(BJ)": -1.4, "rev-vdW-DF2": -0.99, "RPBE": -0.07, "ωB97M-V": -1.21}, {"member": "InSb, at two bonded surface atoms (bare In and bare Sb)", "r²SCAN+rVV10": -1.06, "HSE06-D3(BJ)": -1.23, "rev-vdW-DF2": -0.86, "RPBE": -0.04, "ωB97M-V": -1.05}], "agreement": {"margin": 0.03, "all methods but RPBE": {"on_each_member's_sign": {"agree": 6, "disagree": 0}, "on_each_pair's_order": {"agree": 11, "disagree": 0, "too_close_to_tell": 4}}, "all methods": {"on_each_member's_sign": {"agree": 4, "disagree": 1, "too_close_to_tell": 1}, "on_each_pair's_order": {"agree": 9, "disagree": 2, "too_close_to_tell": 4}}, "HSE06-D3(BJ) against r²SCAN+rVV10": {"on_each_member's_sign": {"agree": 6, "disagree": 0}, "on_each_pair's_order": {"agree": 11, "disagree": 0, "too_close_to_tell": 4}, "mean_difference": -0.173, "mean_absolute_difference_as_percent_of_the_mean_size": 14.0, "mean_absolute_difference_in_changes_between_members_as_percent_of_their_mean_size": 12.2}, "rev-vdW-DF2 against r²SCAN+rVV10": {"on_each_member's_sign": {"agree": 6, "disagree": 0}, "on_each_pair's_order": {"agree": 12, "disagree": 0, "too_close_to_tell": 3}, "mean_difference": 0.265, "mean_absolute_difference_as_percent_of_the_mean_size": 21.4, "mean_absolute_difference_in_changes_between_members_as_percent_of_their_mean_size": 32.7}, "ωB97M-V against r²SCAN+rVV10": {"on_each_member's_sign": {"agree": 6, "disagree": 0}, "on_each_pair's_order": {"agree": 11, "disagree": 0, "too_close_to_tell": 4}, "mean_difference": 0.0167, "mean_absolute_difference_as_percent_of_the_mean_size": 2.4, "mean_absolute_difference_in_changes_between_members_as_percent_of_their_mean_size": 17.8}, "RPBE against r²SCAN+rVV10": {"on_each_member's_sign": {"agree": 4, "disagree": 1, "too_close_to_tell": 1}, "on_each_pair's_order": {"agree": 10, "disagree": 2, "too_close_to_tell": 3}, "mean_difference": 1.15, "mean_absolute_difference_as_percent_of_the_mean_size": 92.7, "mean_absolute_difference_in_changes_between_members_as_percent_of_their_mean_size": 61.4}}}, {"quantity": "the reaction energy, in eV", "methods_and_checks": ["Plane-wave PAW DFT on slabs in the DFT code, with no zero-point terms. A learned potential proposed the structures, r²SCAN+rVV10 converged them, and any other method is a single point on those. This sort of step missed our check against measurements. Against 3 measured activation energies of hydrides' and HCl's sticking on Si(001) and Ge(001), with zero-point terms added and the lowest of our mechanisms for each, r²SCAN+rVV10 was off by 0.33 eV on average (98% of their mean size), and too low in each. On the same structures the error was 0.26 eV (77%) in HSE06-D3(BJ), 0.21 eV (62%) in rev-vdW-DF2, 0.19 eV (57%) in RPBE. An apparent activation energy of sticking is only a rough measure of the saddle's energy from the gas. RPBE has no dispersion term, so can put a state that dispersion binds, as it does a large adsorbed molecule, far too high. The methods' agreement is therefore also counted without it."], "members": [{"member": "AlAs, at two bonded surface atoms (bare Al and bare As)", "note": "In its lowest product a fragment is also bonded to a further atom of the surface, and other members may have missed such a form.", "r²SCAN+rVV10": -1.83, "HSE06-D3(BJ)": -2.06, "rev-vdW-DF2": -1.55, "RPBE": -0.68, "ωB97M-V": -1.81}, {"member": "AlSb, at two bonded surface atoms (bare Al and bare Sb)", "note": "In its lowest product a fragment is also bonded to a further atom of the surface, and other members may have missed such a form.", "r²SCAN+rVV10": -1.57, "HSE06-D3(BJ)": -1.82, "rev-vdW-DF2": -1.31, "RPBE": -0.53, "ωB97M-V": -1.6}, {"member": "GaAs, at two bonded surface atoms (bare Ga and bare As)", "note": "In its lowest product a fragment is also bonded to a further atom of the surface, and other members may have missed such a form.", "r²SCAN+rVV10": -1.42, "HSE06-D3(BJ)": -1.66, "rev-vdW-DF2": -1.13, "RPBE": -0.27, "ωB97M-V": -1.41}, {"member": "GaSb, at two bonded surface atoms (bare Ga and bare Sb)", "note": "In its lowest product a fragment is also bonded to a further atom of the surface, and other members may have missed such a form.", "r²SCAN+rVV10": -1.15, "HSE06-D3(BJ)": -1.42, "rev-vdW-DF2": -0.89, "RPBE": -0.13, "ωB97M-V": -1.18}, {"member": "InAs, at two bonded surface atoms (bare In and bare As)", "note": "In ωB97M-V another of its products lies lower. In its lowest product a fragment is also bonded to a further atom of the surface, and other members may have missed such a form.", "r²SCAN+rVV10": -1.12, "HSE06-D3(BJ)": -1.31, "rev-vdW-DF2": -0.85, "RPBE": -0.08, "ωB97M-V": -1.09}, {"member": "InSb, at two bonded surface atoms (bare In and bare Sb)", "r²SCAN+rVV10": -0.75, "HSE06-D3(BJ)": -1.02, "rev-vdW-DF2": -0.55, "RPBE": 0.32, "ωB97M-V": -0.9}], "agreement": {"margin": 0.03, "all methods but RPBE": {"on_each_member's_sign": {"agree": 6, "disagree": 0}, "on_each_pair's_order": {"agree": 14, "disagree": 0, "too_close_to_tell": 1}}, "all methods": {"on_each_member's_sign": {"agree": 5, "disagree": 1}, "on_each_pair's_order": {"agree": 14, "disagree": 0, "too_close_to_tell": 1}}, "HSE06-D3(BJ) against r²SCAN+rVV10": {"on_each_member's_sign": {"agree": 6, "disagree": 0}, "on_each_pair's_order": {"agree": 14, "disagree": 0, "too_close_to_tell": 1}, "mean_difference": -0.242, "mean_absolute_difference_as_percent_of_the_mean_size": 18.5, "mean_absolute_difference_in_changes_between_members_as_percent_of_their_mean_size": 7.5}, "rev-vdW-DF2 against r²SCAN+rVV10": {"on_each_member's_sign": {"agree": 6, "disagree": 0}, "on_each_pair's_order": {"agree": 14, "disagree": 0, "too_close_to_tell": 1}, "mean_difference": 0.26, "mean_absolute_difference_as_percent_of_the_mean_size": 19.9, "mean_absolute_difference_in_changes_between_members_as_percent_of_their_mean_size": 7.4}, "ωB97M-V against r²SCAN+rVV10": {"on_each_member's_sign": {"agree": 6, "disagree": 0}, "on_each_pair's_order": {"agree": 14, "disagree": 0, "too_close_to_tell": 1}, "mean_difference": -0.025, "mean_absolute_difference_as_percent_of_the_mean_size": 3.4, "mean_absolute_difference_in_changes_between_members_as_percent_of_their_mean_size": 15.5}, "RPBE against r²SCAN+rVV10": {"on_each_member's_sign": {"agree": 5, "disagree": 1}, "on_each_pair's_order": {"agree": 14, "disagree": 0, "too_close_to_tell": 1}, "mean_difference": 1.08, "mean_absolute_difference_as_percent_of_the_mean_size": 82.5, "mean_absolute_difference_in_changes_between_members_as_percent_of_their_mean_size": 14.4}}}]}